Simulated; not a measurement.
{"formula": "GdZnInTe3", "space_group": "Cmcm", "property": "electric field gradients and quadrupole couplings", "method": {"name": "r²SCAN+rVV10", "program": "dft", "known_error": "In our tests on 74 crystals, none a known magnet or with a U, 83 quadrupole couplings lay typically 10% from the measured ones, but small ones can be far off, and in four salts with nearly degenerate d orbitals Fe's Mössbauer splittings were mostly 1.6 to 3 times too large."}, "notes": ["The gradients are for atoms at rest. Vzz is the tensor's principal value of largest size. A coupling is the size of eQVzz/h, for the isotope's tabulated quadrupole moment Q (Stone, IAEA, INDC(NDS)-0833, 2021). A site's number counts its element's sites in the structure's order.", "Spin–orbit coupling is left out, which can move the gradients at and beside Gd, In and Te. In our tests it moved some heavy elements' by next to nothing, and Bi's in Bi₂Se₃ by over half.", "The gradient at Gd is less sure than the known error says: in our tests on three metals, Gd's was 0.4 to 1.6 times the measured one.", "The gradients are those of the magnetic state, whose order, uneven filling of the orbitals or slight distortion can give a site a gradient or an asymmetry that the structure's symmetry forbids. Where it makes a site's atoms differ, the largest is given. An NQR line leaves out the hyperfine field of that order, which would split it.", "The remaining notes are on the crystal's structure and ground state.", "Without spin–orbit coupling, a narrow gap in r²SCAN+rVV10 of a compound of Sb, Te, Hg or Tl can be too wide as well as too narrow.", "r²SCAN+rVV10 can choose the wrong magnetic order, or give one to a crystal that really has none."], "values": {"sites": {"Gd": {"Vzz_1e21_V_per_m2": 4.47, "asymmetry": 0.51, "isotope": "155Gd", "quadrupole_coupling_size_MHz": 137, "highest_NQR_line_MHz": 71.5}, "Zn": {"Vzz_1e21_V_per_m2": -1.87, "asymmetry": 0.72, "isotope": "67Zn", "quadrupole_coupling_size_MHz": 5.53, "highest_NQR_line_MHz": 1.53}, "In": {"Vzz_1e21_V_per_m2": -2.3, "asymmetry": 0.04, "Vzz_axis": "along a", "isotope": "115In", "quadrupole_coupling_size_MHz": 42.9, "highest_NQR_line_MHz": 7.15}, "Te1": {"Vzz_1e21_V_per_m2": -20.3, "asymmetry": 0.66}, "Te2": {"Vzz_1e21_V_per_m2": 19.3, "asymmetry": 0.21}}}, "structure": {"cell": {"a": 4.328, "b": 15.018, "c": 11.516}, "sites": [["Gd", "4a", 0, 0, 0], ["Zn", "4c", 0, 0.4657, 0.25], ["In", "4c", 0, 0.7566, 0.25], ["Te", "4c", 0, 0.0763, 0.25], ["Te", "8f", 0, 0.3612, 0.0649]], "relaxed_in": "r²SCAN+rVV10", "starting_structure": "a calculated one from the Open Quantum Materials Database"}, "ground_state": {"method": "r²SCAN+rVV10", "program": "dft", "energy_above_hull_meV_per_atom": 38, "magnetic_order": "antiferromagnetic"}, "notes_on_the_results": {"notes": ["By Löwdin's projections, In's p orbital along the axis of Vzz holds 0.38 electrons, and the two across it 0.36 each on average. These counts move charge from anions to cations, so they compare only between sites with like neighbours, and to about 0.03 electron. In our tests an imbalance of under 0.2 electron followed the gradient poorly."]}, "run_times": {"this_property": ["r²SCAN+rVV10 single point with electric field gradients (24 atoms, 72 k-points, spin-polarised): 87 s on 16 vCPUs (Intel Xeon).", "r²SCAN+rVV10 single point (24 atoms, 72 k-points, spin-polarised): 3.2 min on 16 vCPUs (Intel Xeon).", "Together these used 75 vCPU-minutes."]}}